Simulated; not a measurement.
{"formula": "Ba2In2Ge2As", "space_group": "C2/m", "property": "optical response and colour of a metal", "method": {"name": "r²SCAN", "program": "dft", "known_error": "In our tests on 21 metals, its reflectance near 633 nm missed the measured one by 4 percentage points in the median, but by 19 to 28 in copper, TiN and AuAl₂, and in an earlier test by 38 in VN."}, "notes": ["The spectrum is that of independent particles, without local fields or spin–orbit coupling. The free electrons' damping isn't calculated, but taken as 0.1 eV. The transitions between bands are smeared by 0.1 eV, and their lifetimes, which would smooth peaks and dips, are left out.", "A reflectance is a flat surface's at normal incidence, and the colour is that of its mirror reflection in daylight. They and ε are means over polarisations. The film is free-standing and has that mean ε, and the sunlight is AM1.5G. The sphere is far smaller than the wavelength, and a value for a range is a mean over photon energy. The dip is the lowest clear local minimum from 390 to 750 nm, and its place is only rough.", "The lowest plasmon is taken as the first energy at which ε₁ rises through zero with an ε₂ under 2, or under 5 if that zero is sharp. The strongest peak of energy loss can lie far higher. Over 8 eV ε₁ often grazes zero, so the plasmon can be many eV wide, and another zero could have counted. Its energy hasn't been tested against measurement."], "structure": {"cell": {"a": 16.404, "b": 4.25, "c": 6.525, "beta": 107.39}, "sites": [["Ba", "4i", 0.3714, 0, 0.7074], ["In", "4i", 0.1004, 0, 0.7451], ["Ge", "4i", 0.2674, 0, 0.1367], ["As", "2a", 0, 0, 0]], "relaxed_in": "r²SCAN", "starting_structure": "a calculated one from the Alexandria database"}, "values": {"unscreened_plasma_energy_of_free_electrons_eV": 2.59, "least_unscreened_plasma_energy_over_polarisations_eV": 0.95, "polarisation_of_plasmon_and_onset": "in the direction in which the crystal conducts best", "lowest_plasmon_eV": 11.09, "interband_onset_eV": null, "reflectance_percent": {"450 nm": 48, "550 nm": 51, "633 nm": 48, "650 nm": 48}, "permittivity_at_633_nm": {"ε1": 8.3, "ε2": 19}, "dip_in_reflectance": {"wavelength_nm": 420, "reflectance_percent": 46}, "interband_ε2": {"0.5 eV": 10, "0.75 eV": 8.7, "1 eV": 11, "1.25 eV": 13, "1.5 eV": 17, "2 eV": 19, "3 eV": 13, "5 eV": 6.5}, "colour_CIELAB": {"L*": 76, "a*": -3, "b*": 2, "C*": 4}, "sunlight_absorbed_by_an_opaque_piece_percent": 53, "daylight_through_a_10_nm_film_percent": 25, "width_of_hyperbolic_range_eV": 0.27, "absorption_of_a_small_sphere_in_water_um2_per_um3": {"400 to 700 nm": 14, "700 to 1350 nm": 4.0}, "mean_interband_ε2_from_800_to_2500_nm": 12}, "ground_state": {"method": "r²SCAN", "program": "dft", "energy_above_hull_meV_per_atom": 129, "magnetic_order": "none"}, "notes_on_the_results": {"notes": ["The free electrons' plasma energy is 2.59 eV (3.4 along b, 2.8 at 42° from a and 0.9 at 25° from c). The plasmon is given for light polarised in the direction in which the crystal conducts best. That polarisation's ε₁ first rises through zero at 0.70 eV, but with an ε₂ of 15 that is too damped to count as a plasmon. The lowest zero that is sharp, or has little loss, is the plasmon at 11.09 eV.", "Up to 8 eV, the mean ε₂ of the transitions between bands has a local peak of 19 at 2.0 eV. For light polarised in the direction in which the crystal conducts best, the ε₂ of the transitions between bands is already over 1 at 0.3 eV, the lowest energy that is looked at, so no onset is given. A clear window, in which it stays under 1 just above the plasmon, is looked for only where the plasmon lies under 5 eV.", "At 633 nm, by axis, ε is 3.0 + 19i at 42° from a, 6.0 + 24i along b and 16 + 16i at 25° from c. Depending on the polarisation, the reflectance runs from 40 to 53%, a contrast of 13 points.", "The absorption of a small sphere of it in water has no strong, clear peak between 0.5 and 5 eV, but rises to 79 μm² per μm³ by 5 eV. The sphere's plasmon needs ε₁ near −3.5 and a small ε₂.", "From 0.3 eV, the lowest energy that is looked at, to 0.57 eV the crystal is hyperbolic: ε₁ is negative for one polarisation and positive for another, and in both larger in size than ε₂. The loss matters least at 0.38 eV, where ε is −65 + 31i along b and 12 + 5.9i at 30° from c. Its upper end is set by the negative ε₁, and just beyond it ε is −13 + 14i along b."]}, "run_times": {"this_property": ["r²SCAN single point with independent-particle optics (7 atoms, 336 k-points, 114 bands, k·p interpolation between the k-points): 90 s on 4 vCPUs (Intel Xeon)."]}}